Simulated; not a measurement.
{"material": "amorphous B₃₈Y₃₄Si₂₈ oxynitride with 42% N", "family": "silicate glasses and oxynitrides", "design": {"base": "B", "second": "Si", "second_percent": 28, "third": "Y", "third_percent": 34, "fourth": null, "fourth_percent": 0, "nitrogen": 42}, "nominal_atomic_percent": {"B": 16.13, "N": 24.17, "O": 33.38, "Si": 11.89, "Y": 14.44}, "method": "The learned potential PET-MAD-S 1.6 cooled 6 melts of about 99 atoms (starting temperature 3700 to 4300 K) at 100 to 120 K/ps, with its pressure corrected to DFT's, to 45% of their starting temperature, and then to 300 K in a few ps. r²SCAN+rVV10 then relaxed each glass's atoms and volume at 0 K. Springs kept the hot anions from pairing. So fast a quench leaves more disorder than a real glass has, and the composition may really crystallise or unmix. VASP then calculated the cells in r²SCAN+rVV10 at one k-point, without spin. A cell counts as relaxed if no force is over 0.15 eV/Å. A learned potential proposes how the ions follow a strain or a field, and directions in which it slides are pinned. That can leave one cell's modulus a fifth too high. The moduli are Voigt's averages, an upper bound. Neighbours are counted within 1.32 times the cation's usual distance to its three nearest anions, and their means are over the cations. The mean bond length averages each kind of bond's median. The formation energy is from the elements' crystals and molecules, whose runs had their own cutoff and k-meshes, with no correction. The electrons' responses are plain r²SCAN's. The spectrum is of independent electrons on a finer mesh, with the empty bands raised by HSE06's shift. Tauc's line is fitted where α is 30,000 to 200,000 per cm, and no gap is given where it ends well below the cells' lowest transitions. The index is at 633 nm, from ε∞ in a finite field, with that spectrum's dispersion.", "check_against_measurements": {"summary": "Against measurements on dense films and bulk glasses of oxides and oxynitrides, this method's mean error, and its root-mean-square error in a change, were: density 1% low and 5% (45 cases); Young's modulus 18% low and 21% (29 cases); index 1% high and 3% (34 cases); dielectric constant κ 3% low and 37% (76 cases); Tauc gap 13% low and 23% (31 cases, and 1 with no value). Over amorphous materials of all sorts, they were 1% high and 2% for 50 bond lengths, and 1% high and 13% for 53 coordination numbers. No formation energy or thermal conductivity was compared.", "properties": {"density": {"bar": "met", "least_change_taken_as_resolved": "12%"}, "Young's modulus": {"bar": "missed, with an error in a change of 21% (23% among films), against a bar of 11% and 64% for predicting no change", "least_change_taken_as_resolved": "26%"}, "refractive index": {"bar": "missed, with an error in a change of 4.1% among films, against a bar of 3.5% and 19% for predicting no change", "least_change_taken_as_resolved": "7%"}, "dielectric constant κ": {"bar": "missed, with an error in a change of 37% (45% among films), against a bar of 15% and 90% for predicting no change", "least_change_taken_as_resolved": "57%"}, "Tauc gap": {"bar": "missed, with an error in a change of 23%, against a bar of 9% and 39% for predicting no change", "least_change_taken_as_resolved": "26%"}, "mean bond length": {"bar": "missed, with an error in a change of 2.7% among films, against a bar of 2% and 22% for predicting no change", "least_change_taken_as_resolved": "4%"}, "mean coordination number": {"bar": "missed, with an error in a change of 13% (15% among films), against a bar of 10% and 69% for predicting no change", "least_change_taken_as_resolved": "17%"}}}, "caution": "Some of these results are doubtful; see the notes after them.", "density_g_per_cm3": {"mean": 3.703, "standard_error": 0.036, "cells": 6}, "youngs_modulus_gpa": {"mean": 109.271, "standard_error": 6.128, "cells": 5}, "refractive_index": {"mean": 1.925, "standard_error": 0.013, "cells": 4}, "static_dielectric_constant": {"mean": 11.219, "standard_error": 0.353, "cells": 4}, "tauc_gap_ev": {"mean": 4.52, "standard_error": 0.041, "cells": 4}, "mean_coordination": {"mean": 4.478, "standard_error": 0.032, "cells": 6}, "mean_bond_length_angstrom": {"mean": 1.957, "standard_error": 0.006, "cells": 6}, "formation_energy_ev_per_atom": {"mean": -2.372, "standard_error": 0.011, "cells": 6}, "reuss_lower_bound_on_youngs_modulus_gpa": 94.487, "neighbours": {"B": {"N": {"number": 1.875, "median_distance_angstrom": 1.45}, "O": {"number": 1.115, "median_distance_angstrom": 1.396}}, "N": {"B": {"number": 1.25, "median_distance_angstrom": 1.45}, "Si": {"number": 0.979, "median_distance_angstrom": 1.716}, "Y": {"number": 1.389, "median_distance_angstrom": 2.456}}, "O": {"B": {"number": 0.538, "median_distance_angstrom": 1.396}, "Si": {"number": 0.719, "median_distance_angstrom": 1.643}, "Y": {"number": 1.819, "median_distance_angstrom": 2.316}}, "Si": {"N": {"number": 1.986, "median_distance_angstrom": 1.716}, "O": {"number": 2.014, "median_distance_angstrom": 1.643}}, "Y": {"N": {"number": 2.326, "median_distance_angstrom": 2.456}, "O": {"number": 4.209, "median_distance_angstrom": 2.316}}}, "spectrum": {"note": "Near and below the gap it includes the defect states that so fast a quench leaves.", "photon_energy_ev": [3.5, 4.0, 4.5, 5.0, 5.5, 6.0, 6.5, 7.0, 7.5], "epsilon_2": [0.0, 0.001, 0.051, 0.17, 0.589, 1.144, 1.683, 2.319, 2.838]}, "notes_on_the_results": {"known_limit": "Over the 6 cells of amorphous B₃₈Y₃₄Si₂₈ oxynitride with 42% N, 6 of the 96 B atoms have only two neighbours. The learned potential's fast quench often leaves such atoms, so boron's coordination here, and the properties that depend on it, needn't be a real glass's.", "remarks": ["Cell 5 gave no elastic constants. They came out unstable, which this method's noise can cause.", "HSE06's highest filled and lowest empty levels at Γ, which may be a defect's, lie 4.19, 4.55, 4.10, 4.36 eV apart in the cells. It puts the six levels on each side of the gap 0.95 eV further apart, on average, than r²SCAN does.", "Tauc's line is fitted to the cells' mean r²SCAN spectrum of independent electrons, raised by that much, where α is 30,000 to 200,000 cm⁻¹. α first reaches 10,000 cm⁻¹ at 4.75 eV and 100,000 cm⁻¹ at 5.75 eV.", "The cells' own indices are 1.910, 1.901, 1.931, 1.957, and those cells' mean density is 3.729 g/cm³."]}, "run_times": ["melt and quench on the learned potential PET-MAD-S 1.6 (with VASP's single points, to correct its pressure), 6 runs (99 to 101 atoms): 5,501 to 7,588 s each on 4 vCPUs (AMD EPYC).", "r²SCAN+rVV10 relaxation in VASP, 6 runs (99 to 101 atoms): 260 to 1,646 s each on 16 vCPUs (AMD EPYC, Intel Xeon).", "r²SCAN response to a field in VASP, 4 runs (99 to 101 atoms): 1,123 to 1,702 s each on 16 vCPUs (AMD EPYC, Intel Xeon).", "r²SCAN+rVV10 force constants in VASP, 4 runs (99 to 101 atoms): 489 to 1,833 s each on 16 vCPUs (AMD EPYC).", "r²SCAN+rVV10 elastic constants in VASP, 5 runs (99 to 101 atoms): 665 to 1,245 s each on 16 vCPUs (AMD EPYC, Intel Xeon).", "HSE06 levels in VASP, 4 runs (99 to 101 atoms): 185 to 298 s each on 16 vCPUs (AMD EPYC).", "r²SCAN optical spectrum in VASP, 4 runs (99 to 101 atoms): 473 to 630 s each on 16 vCPUs (AMD EPYC, Intel Xeon).", "r²SCAN+rVV10 elastic constants in VASP, with no result: 891 s on 16 vCPUs (AMD EPYC)."]}